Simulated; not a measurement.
{"formula": "C17H17N3", "space_group": "P-1", "property": "electric field gradients and quadrupole couplings", "method": {"name": "r²SCAN+rVV10", "program": "dft", "known_error": "In our tests on 74 crystals, 83 quadrupole couplings of various elements lay typically 10% from the measured ones, and within 25% four times in five, though small ones can be far off."}, "notes": ["The gradients are for atoms at rest. Vzz is the tensor's principal value of largest size. A coupling is the size of eQVzz/h, for the isotope's tabulated quadrupole moment Q (Stone, IAEA, INDC(NDS)-0833, 2021). A site's number counts its element's sites in the structure's order.", "Our tests had no ²H, and no ¹⁴N in a molecule. Where water or a CH₃, NH₃ or NH₄ group turns, a measured coupling is an average, and can be far smaller.", "The remaining notes are on the crystal's structure and ground state.", "In a crystal of molecules, the gap in r²SCAN+rVV10 was typically 35 to 45% narrower than by G₀W₀ in our tests."], "caution": "Some of these results are doubtful; see the notes after them.", "structure": {"cell": {"a": 5.549, "b": 8.753, "c": 14.334, "alpha": 103.15, "beta": 98.75, "gamma": 94.24}, "sites": [["C", "2i", 0.0106, 0.487, 0.3076], ["C", "2i", 0.0554, 0.6058, 0.3995], ["C", "2i", 0.0775, 0.1818, 0.4871], ["C", "2i", 0.1221, 0.2948, 0.5749], ["C", "2i", 0.1439, 0.8332, 0.5764], ["C", "2i", 0.1751, 0.3732, 0.9377], ["C", "2i", 0.2102, 0.5869, 0.7482], ["C", "2i", 0.2411, 0.087, 0.9149], ["C", "2i", 0.278, 0.6223, 0.4631], ["C", "2i", 0.2577, 0.8761, 0.2814], ["C", "2i", 0.2931, 0.2322, 0.8929], ["C", "2i", 0.3214, 0.7347, 0.5512], ["C", "2i", 0.3089, 0.8015, 0.9028], ["C", "2i", 0.3569, 0.9572, 0.877], ["C", "2i", 0.4587, 0.2429, 0.83], ["C", "2i", 0.4274, 0.8872, 0.2108], ["C", "2i", 0.4774, 0.029, 0.1853], ["H", "2i", -0.0034, 0.3782, 0.8944], ["H", "2i", 0.1158, 0.0774, 0.965], ["H", "2i", 0.2889, 0.4831, 0.943], ["H", "2i", 0.1384, 0.9701, 0.2861], ["H", "2i", 0.1792, 0.9217, 0.6449], ["H", "2i", 0.2147, 0.1036, 0.4689], ["H", "2i", 0.1432, 0.763, 0.2613], ["H", "2i", 0.2248, 0.8148, 0.9678], ["H", "2i", 0.144, 0.3694, 1.0106], ["H", "2i", 0.2936, 0.3044, 0.6248], ["H", "2i", 0.3992, 0.5787, 0.7389], ["H", "2i", 0.3616, 0.8861, 0.3544], ["H", "2i", 0.4152, 0.5456, 0.4427], ["H", "2i", 0.3827, 0.1294, 0.213], ["H", "2i", 0.4939, 0.7447, 0.6006], ["H", "2i", 0.4801, 0.7498, 0.9155], ["H", "2i", 0.503, 0.3555, 0.8129], ["N", "2i", 0.0975, 0.3227, 0.1815], ["N", "2i", 0.1466, 0.6865, 0.8245], ["N", "2i", 0.1938, 0.4281, 0.2617]], "relaxed_in": "r²SCAN+rVV10", "starting_structure": "a measured one from the Crystallography Open Database"}, "values": {"sites": {"C1": {"Vzz_1e21_V_per_m2": -1.62, "asymmetry": 0.55}, "C2": {"Vzz_1e21_V_per_m2": 2.43, "asymmetry": 0.6}, "C3": {"Vzz_1e21_V_per_m2": 3.06, "asymmetry": 0.1}, "C4": {"Vzz_1e21_V_per_m2": 2.68, "asymmetry": 0.22}, "C5": {"Vzz_1e21_V_per_m2": 2.93, "asymmetry": 0.12}, "C6": {"Vzz_1e21_V_per_m2": 0.66, "asymmetry": 0.47}, "C7": {"Vzz_1e21_V_per_m2": -2.54, "asymmetry": 0.05}, "C8": {"Vzz_1e21_V_per_m2": 2.26, "asymmetry": 0.33}, "C9": {"Vzz_1e21_V_per_m2": 2.82, "asymmetry": 0.11}, "C10": {"Vzz_1e21_V_per_m2": 0.68, "asymmetry": 0.57}, "C11": {"Vzz_1e21_V_per_m2": 3.01, "asymmetry": 0.3}, "C12": {"Vzz_1e21_V_per_m2": 2.99, "asymmetry": 0.15}, "C13": {"Vzz_1e21_V_per_m2": 3.54, "asymmetry": 0.31}, "C14": {"Vzz_1e21_V_per_m2": 2.43, "asymmetry": 0.71}, "C15": {"Vzz_1e21_V_per_m2": 2.42, "asymmetry": 0.24}, "C16": {"Vzz_1e21_V_per_m2": 3.22, "asymmetry": 0.25}, "C17": {"Vzz_1e21_V_per_m2": 2.54, "asymmetry": 0.13}, "H1": {"Vzz_1e21_V_per_m2": 2.76, "asymmetry": 0.03, "isotope": "2H", "quadrupole_coupling_size_MHz": 0.191, "highest_NQR_line_MHz": 0.145}, "H2": {"Vzz_1e21_V_per_m2": 2.89, "asymmetry": 0.09, "isotope": "2H", "quadrupole_coupling_size_MHz": 0.2, "highest_NQR_line_MHz": 0.154}, "H3": {"Vzz_1e21_V_per_m2": 2.83, "asymmetry": 0.03, "isotope": "2H", "quadrupole_coupling_size_MHz": 0.196, "highest_NQR_line_MHz": 0.148}, "H4": {"Vzz_1e21_V_per_m2": 2.82, "asymmetry": 0.04, "isotope": "2H", "quadrupole_coupling_size_MHz": 0.195, "highest_NQR_line_MHz": 0.148}, "H5": {"Vzz_1e21_V_per_m2": 2.87, "asymmetry": 0.06, "isotope": "2H", "quadrupole_coupling_size_MHz": 0.198, "highest_NQR_line_MHz": 0.152}, "H6": {"Vzz_1e21_V_per_m2": 2.9, "asymmetry": 0.06, "isotope": "2H", "quadrupole_coupling_size_MHz": 0.2, "highest_NQR_line_MHz": 0.153}, "H7": {"Vzz_1e21_V_per_m2": 2.83, "asymmetry": 0.03, "isotope": "2H", "quadrupole_coupling_size_MHz": 0.196, "highest_NQR_line_MHz": 0.148}, "H8": {"Vzz_1e21_V_per_m2": 2.72, "asymmetry": 0.06, "isotope": "2H", "quadrupole_coupling_size_MHz": 0.188, "highest_NQR_line_MHz": 0.144}, "H9": {"Vzz_1e21_V_per_m2": 2.73, "asymmetry": 0.03, "isotope": "2H", "quadrupole_coupling_size_MHz": 0.188, "highest_NQR_line_MHz": 0.143}, "H10": {"Vzz_1e21_V_per_m2": 2.86, "asymmetry": 0.07, "isotope": "2H", "quadrupole_coupling_size_MHz": 0.198, "highest_NQR_line_MHz": 0.152}, "H11": {"Vzz_1e21_V_per_m2": 2.64, "asymmetry": 0.09, "isotope": "2H", "quadrupole_coupling_size_MHz": 0.183, "highest_NQR_line_MHz": 0.141}, "H12": {"Vzz_1e21_V_per_m2": 2.76, "asymmetry": 0.03, "isotope": "2H", "quadrupole_coupling_size_MHz": 0.191, "highest_NQR_line_MHz": 0.144}, "H13": {"Vzz_1e21_V_per_m2": 2.89, "asymmetry": 0.06, "isotope": "2H", "quadrupole_coupling_size_MHz": 0.2, "highest_NQR_line_MHz": 0.153}, "H14": {"Vzz_1e21_V_per_m2": 2.81, "asymmetry": 0.09, "isotope": "2H", "quadrupole_coupling_size_MHz": 0.194, "highest_NQR_line_MHz": 0.15}, "H15": {"Vzz_1e21_V_per_m2": 2.86, "asymmetry": 0.06, "isotope": "2H", "quadrupole_coupling_size_MHz": 0.198, "highest_NQR_line_MHz": 0.151}, "H16": {"Vzz_1e21_V_per_m2": 2.68, "asymmetry": 0.06, "isotope": "2H", "quadrupole_coupling_size_MHz": 0.185, "highest_NQR_line_MHz": 0.142}, "H17": {"Vzz_1e21_V_per_m2": 2.82, "asymmetry": 0.07, "isotope": "2H", "quadrupole_coupling_size_MHz": 0.195, "highest_NQR_line_MHz": 0.15}, "N1": {"Vzz_1e21_V_per_m2": -8.01, "asymmetry": 0.98, "isotope": "14N", "quadrupole_coupling_size_MHz": 3.96, "highest_NQR_line_MHz": 3.93}, "N2": {"Vzz_1e21_V_per_m2": -4.98, "asymmetry": 0.61, "Vzz_axis": "at 89° to its shortest bond (to N)", "isotope": "14N", "quadrupole_coupling_size_MHz": 2.46, "highest_NQR_line_MHz": 2.22}, "N3": {"Vzz_1e21_V_per_m2": -8.92, "asymmetry": 0.3, "Vzz_axis": "at 65° to its shortest bond (to N)", "isotope": "14N", "quadrupole_coupling_size_MHz": 4.41, "highest_NQR_line_MHz": 3.63}}}, "ground_state": {"method": "r²SCAN+rVV10", "program": "dft", "energy_above_hull_meV_per_atom": 179, "magnetic_order": "none"}, "notes_on_the_results": {"notes": ["By Löwdin's projections, N1's p orbital along the axis of Vzz holds 1.46 electrons, and the two across it 1.08 each on average; N2's p orbital along the axis of Vzz holds 1.42 electrons, and the two across it 1.14 each on average; N3's p orbital along the axis of Vzz holds 1.54 electrons, and the two across it 1.11 each on average. These counts move charge from anions to cations, so they compare only between sites with like neighbours, and to about 0.03 electron. In our tests such counts followed large changes of a gradient, but not always those of about 10%.", "Where the asymmetry is near 1, Vzz's sign and axis say little.", "The remaining notes are on the crystal's structure and ground state.", "Its volume ends 8% smaller than in the measured structure from which it began. The calculation leaves out thermal and zero-point expansion."]}, "run_times": {"this_property": ["r²SCAN+rVV10 single point with electric field gradients (74 atoms, 80 k-points): 40 s on 16 vCPUs (Intel Xeon).", "r²SCAN+rVV10 single point (74 atoms, 80 k-points): 42 s on 16 vCPUs (AMD EPYC).", "Together these used 22 vCPU-minutes."]}}